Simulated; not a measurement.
{"formula": "Cu2HgGeTe2Se2", "space_group": "C2", "property": "point defect", "of": {"defect": "Er on Hg's site"}, "method": {"name": "HSE06 supercell at one k-point, with the atoms held where r²SCAN+rVV10 left them after a search in PBEsol, and corrected for its size, with the 4f electrons of Er held in the core, as many as Er³⁺ has", "program": "VASP 6.6.1, with our DFT code for the band gap and the permittivities, and pydefect 0.10.1 for the correction", "known_error": "This sort of defect wasn't checked systematically, but donors' levels deeper than 0.1 eV were 0.3 eV from measured ones on average, and anion vacancies' 0.5 eV; any level at which the 4f shell of Er gains or loses an electron is missing, and so is any charge that needs one; those tests had no host whose gap r²SCAN closes."}, "notes": ["Charges from +1 to −1 were calculated, in a supercell of 48 atoms whose images lie 11.1 Å apart. There, at one mean-value k-point, away from Γ, VASP relaxed twelve defect structures with PBEsol, and then, with r²SCAN+rVV10, the best at each charge that the defect held. A relaxation stops, often at its first step in the second functional, once it is predicted to gain under 4 meV more in the first or 8 meV in the second, and that gain is counted. One that runs out of steps may have up to 50 meV left. The size correction (after Kumagai and Oba) uses a static permittivity of 16.2 to 19.0 by axis, from our DFT code's perturbation theory with r²SCAN. That functional gives this crystal next to no gap, so the permittivity is a rough one, from a coarse k-mesh that avoids the points of high symmetry.", "The 4f electrons of Er are held in the core, so any band edge, level or trapping that they would bring is left out.", "A shallow level's depth isn't the hybrid's own, since the model takes its mass and permittivity from the study in r²SCAN.", "The remaining notes are on the crystal's structure and ground state.", "r²SCAN+rVV10 puts Cu's and Ag's filled d levels too high, so such a compound's gap is typically 0.6 to 1.1 eV too narrow, and can close."], "caution": "Some of these results are doubtful; see the notes after them.", "values": {"host_band_gap_eV": 0.42, "stable_charges": [1, 0], "transition_levels": [{"charges": "+1/0", "above_valence_band_eV": 0.42, "below_conduction_band_eV": 0.0, "kind": "shallow donor"}]}, "structure": {"cell": {"a": 12.838, "b": 5.965, "c": 5.95, "beta": 116.75}, "sites": [["Cu", "4c", 0.2498, 0, 0.2773], ["Hg", "2a", 0, 0.5035, 0], ["Ge", "2b", 0, 0.0315, 0.5], ["Te", "4c", 0.1416, 0.7773, 0.8699], ["Se", "4c", 0.134, 0.2424, 0.3976]], "relaxed_in": "r²SCAN+rVV10", "starting_structure": "a calculated one from the Open Quantum Materials Database"}, "ground_state": {"method": "r²SCAN+rVV10", "program": "our DFT code", "energy_above_hull_meV_per_atom": 20, "magnetic_order": "none"}, "notes_on_the_results": {"notes": ["VASP then ran HSE06 on three of the defect's structures and on the perfect cell, with the atoms held. Those are the states that were stable in r²SCAN or might become so, and the hybrid hasn't tested any other charge. The valence-band top is the perfect cell's highest level, moved by r²SCAN's step from its k-point to the true top, and the gap of 0.4 eV is HSE06's by our DFT code. Spin–orbit coupling is left out, and may narrow that gap by up to a few tenths of an eV.", "As the Fermi level rises through the gap, the defect's charge goes from +1 to 0. (+1/0) is shallow: no deeper state of its electron was found, and a hydrogen-like model with a calculated band mass of 0.095 free-electron masses binds it by under 0.01 eV. No negative state was found to be stable in the gap.", "Counting from the valence-band top, the study from r²SCAN+rVV10's energies, in the same gap, has (+1/0) shallow, under 0.01 eV from the conduction-band bottom by a hydrogen-like model.", "At a charge of +1, it has 2 Se at 2.67 to 2.73 Å, 2 Te at 2.89 to 3.29 Å and 1 Cu at 3.14 Å, where Hg had 2 Se at 2.71 Å and 2 Te at 2.80 Å, and lies 1.1 Å off the site.", "With so narrow a gap in r²SCAN the bands are far from parabolic, so the band mass is rough, and so is a shallow level's depth. Only the nearest neighbours are listed, so longer bonds may be left out.", "In r²SCAN+rVV10 the crystal's bands meet or nearly do, so its step to the valence-band top is rough."]}, "run_times": {"this_property": ["Our DFT code, r²SCAN single point (8 atoms, 48 k-points): 11 s on 4 vCPUs (AMD EPYC).", "Our DFT code, r²SCAN single point (8 atoms, 432 k-points): 17 s on 16 vCPUs (AMD EPYC).", "Our DFT code, r²SCAN single point with band energies (8 atoms, 216 k-points, bands at 282 k-points): 35 s on 16 vCPUs (AMD EPYC).", "Our DFT code, r²SCAN single point with band energies, 3 runs (8 atoms): from 13 s (5×5×5 k-mesh, bands at 4 k-points) to 29 s (216 k-points, bands at 15 k-points) on 4 vCPUs (AMD EPYC), summing to 69 s.", "Our DFT code, HSE06 single point with band energies, 2 runs (8 atoms, 75 k-points): 2.3 min (bands at 2 k-points) and 2.4 min (bands at 5 k-points) on 16 vCPUs (AMD EPYC).", "Our DFT code, HSE06 single point (8 atoms, 75 k-points): 1.8 min on 16 vCPUs (AMD EPYC).", "Our DFT code, r²SCAN DFPT permittivity and Born charges with their ground state (8 atoms, 42 k-points): 3.1 min on 16 vCPUs (AMD EPYC).", "Our DFT code, r²SCAN DFPT Γ-point phonons with their ground state (8 atoms, 42 k-points): 14 min on 16 vCPUs (AMD EPYC).", "pydefect, finite-size charge corrections, 11 runs: 2 to 4 s each on 4 vCPUs, summing to 28 s.", "Its runs, timed or not, include those on the perfect crystal, and the semilocal search for the defect's structures."]}}